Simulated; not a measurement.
{"formula": "C6H2CdN2O4", "space_group": "P2_1/c", "property": "relaxed structure and formation energy", "method": {"name": "r²SCAN+rVV10", "program": "dft", "known_error": "On molecular and organic crystals with hydrogen in our tests, none with a Hubbard U, it put 14 formation energies 0.1 eV per atom below their measured enthalpies, and made volumes 5% too small, on average. Its competing phases and elements may have used any of our builds. Put on one zero, their energies agreed within 0.13 meV per atom in nine of ten, but about one magnetic run in fifty ended in another state."}, "notes": ["The hull is built from a list of measured and predicted phases of these elements, in the same method. Most of those were relaxed by a learned potential and then loosely by DFT, which in a few left the potential's cell as it was.", "An organic compound can lie far above the hull and still keep, since its bonds change only over high barriers.", "The groups are judged by their atoms' distances, and leave out bonds to metals.", "A label such as C1 counts that element's sites, in the structure's order.", "The formation energy is relative to hcp Cd, graphite, O₂ molecules, N₂ molecules and H₂ molecules.", "Our list of phases has no other structure of this formula, so none was compared.", "The gap in r²SCAN+rVV10 is typically 20 to 30% too narrow, by our tests."], "structure": {"cell": {"a": 10.407, "b": 5.446, "c": 11.738, "beta": 103.64}, "sites": [["Cd", "4e", 0.2316, 0.2416, 0.2639], ["C", "4e", 0.0225, 0.6919, 0.4364], ["C", "4e", 0.049, 0.5947, 0.8634], ["C", "4e", 0.1213, 0.5994, 0.5274], ["C", "4e", 0.3807, 0.7297, 0.2819], ["C", "4e", 0.4444, 0.6116, 0.3982], ["C", "4e", 0.4446, 0.2101, 0.0253], ["O", "4e", 0.0435, 0.0169, 0.7163], ["O", "4e", 0.1654, 0.5111, 0.8911], ["O", "4e", 0.3143, 0.5929, 0.204], ["O", "4e", 0.3991, 0.5438, 0.7728], ["N", "4e", 0.0978, 0.0916, 0.0899], ["N", "4e", 0.3905, 0.097, 0.9249], ["H", "4e", 0.2177, 0.6849, 0.5515], ["H", "4e", 0.3985, 0.1225, 0.5463]], "relaxed_in": "r²SCAN+rVV10", "before_relaxation": {"source": "a measured one from the Crystallography Open Database", "space_group": "P2_1/c", "cell": {"a": 10.47, "b": 5.461, "c": 12.285, "beta": 106.11}, "sites": [["Cd", "4e", 0.2314, 0.2155, 0.2687], ["C", "4e", 0.0237, 0.6815, 0.4355], ["C", "4e", 0.051, 0.615, 0.8608], ["C", "4e", 0.1205, 0.6032, 0.5303], ["C", "4e", 0.3774, 0.7052, 0.2807], ["C", "4e", 0.4447, 0.5977, 0.3976], ["C", "4e", 0.4477, 0.2072, 0.0269], ["O", "4e", 0.0409, 0.0482, 0.7219], ["O", "4e", 0.1675, 0.5315, 0.8903], ["O", "4e", 0.3122, 0.5609, 0.2078], ["O", "4e", 0.3941, 0.5701, 0.7687], ["N", "4e", 0.097, 0.0794, 0.0943], ["N", "4e", 0.3919, 0.1098, 0.9247], ["H", "4e", 0.2033, 0.6789, 0.5497], ["H", "4e", 0.4132, 0.1485, 0.5474]]}}, "values": {"formation_energy_eV_per_atom": -0.546, "energy_above_hull_meV_per_atom": 202, "cohesive_energy_eV_per_atom": 5.43, "band_gap_eV": 2.44, "gap_is_direct": false, "least_direct_gap_eV": 2.57, "density_g_per_cm3": 2.86, "volume_Å3_per_atom": 10.77, "magnetic_order": "none", "covalent_groups_of_non_metals_per_formula_unit": {"C6H2N2O4": 1}, "dimensions_of_bonding": 3, "is_polar": false, "nearest_neighbours_Å": {"C–H": 1.08, "C–O": 1.25, "C–N": 1.33, "Cd–O": 2.25}, "neighbours": {"Cd": "4 O at 2.25 to 2.32 Å and 2 N at 2.33 and 2.37 Å", "C1 and C5": "1 N at 1.33 to 1.34 Å and 2 C at 1.39 to 1.51 Å", "C2 and C4": "2 O at 1.25 to 1.26 Å (126° apart) and 1 C at 1.51 Å", "C3 and C6": "1 H at 1.08 to 1.09 Å, 1 N at 1.33 Å and 1 C at 1.39 Å (N–C–C 120 to 121°)", "O1, O2, O3 and O4": "1 C at 1.25 to 1.26 Å and 1 Cd at 2.25 to 2.32 Å (C–O–Cd 117 to 122°)", "N1 and N2": "2 C at 1.33 to 1.34 Å (119° apart) and 1 Cd at 2.33 to 2.37 Å", "H1 and H2": "1 C at 1.08 to 1.09 Å"}, "lowest_mixture_of_other_formulas": [{"formula": "CdCO3", "space_group": "R-3c", "share_of_atoms": 0.333, "formation_energy_eV_per_atom": -1.547, "structure_is_from": "the Materials Project"}, {"formula": "C", "share_of_atoms": 0.308}, {"formula": "NH4HCO3", "space_group": "Pccn", "share_of_atoms": 0.167, "formation_energy_eV_per_atom": -0.965, "structure_is_from": "the Materials Project"}, {"formula": "N2", "space_group": "P4_2/mnm", "share_of_atoms": 0.1, "formation_energy_eV_per_atom": -0.047, "structure_is_from": "the Materials Project"}, {"formula": "NH4CH2O2N", "space_group": "Ibam", "share_of_atoms": 0.092, "formation_energy_eV_per_atom": -0.731, "structure_is_from": "the Materials Project"}], "energy_above_that_mixture_meV_per_atom": 202}, "measured": ["Measured at 298 K: a = 10.470 Å, b = 5.461 Å, c = 12.285 Å and β = 106.11° (Yang and Wu, Acta Crystallographica C, 2009; COD 2016929). The relaxed volume is 4.2% smaller. In the measured cell, the relaxed fractional coordinates put every atom within 0.21 Å of its measured place.", "Measured: volume 11.25 Å³/atom (298 K, diffraction).", "Measured: volume 11.26 Å³/atom (292 K, diffraction)."], "notes_on_the_results": {"notes": ["DFT reaches this structure both by itself and after a learned potential has taken the relaxation's first steps. No distortion of lower symmetry was looked for, except any that an order of spins or orbitals brings, so the crystal may be unstable against one.", "The relaxed crystal is itself among the listed phases, and the Materials Project or the COD lists a sample in its space group.", "No moments survive from a start with parallel spins.", "The band gap is indirect, from Γ to the zone-boundary point k = (0, 0.5, 0). The least direct gap lies at the zone-boundary point k = (0, 0.5, 0.5). Here k is in the reciprocal axes of the conventional cell."]}, "run_times": {"relaxation_and_ground_state": ["The learned potential PET-MAD, first guess at the structure, which DFT may not use (60 atoms): 26 s on 4 vCPUs (AMD EPYC).", "r²SCAN+rVV10 single point, 3 runs (60 atoms): from 17 s (18 k-points, spin-polarised) to 24 s (72 k-points) on 16 vCPUs (AMD EPYC), summing to 60 s.", "r²SCAN+rVV10 relaxation, 3 runs (60 atoms): from 12 s (18 k-points, 2 steps) to 30 s (18 k-points, 9 steps) on 16 vCPUs (AMD EPYC), summing to 66 s.", "r²SCAN+rVV10 single point with band energies, 2 runs (60 atoms, 18 k-points): 18 s (bands at 21 k-points) and 28 s (bands at 46 k-points) on 16 vCPUs (AMD EPYC).", "Together these used 48 vCPU-minutes."]}}